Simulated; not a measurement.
{"material": "amorphous SiO₂/largely crystalline HfO₂ with an oxide layer of 50% Ga and 50% Sr", "family": "dipole layers between amorphous silica and largely crystalline hafnia", "design": {"dopant": "Sr", "codopant": "Ga", "share": 50}, "added_cations_1e14_per_cm2": {"Ga": 3.63, "Sr": 3.63}, "method": "Learned potentials made this structure. NEP89 quenched the two films, and PET-MAD relaxed them, and then, with every mass set to 25 u, melted the middle of the stack at 5000 K, held it at 3200 K for 4.5 ps, cooled it to 1400 K in 9 ps and then to 100 K, and relaxed it. r²SCAN at 500 eV (PAW, Γ point, dipole correction) then relaxed it for up to 12 steps, towards 0.12 eV/Å. Atoms tagged 0 stayed where the potentials put them, and those tagged 2 moved as one body. The undoped stacks' and crystalline oxides' values were calculated beforehand in the DFT code, with the same PAW files. A threshold shift is the vacuum step of a blank, which is the same stack with a layer of HfO₂, less this stack's.", "check_against_measurements": "This method missed its check: for six elements, differences between mean shifts were 0.32 V off, where 0.25 was allowed and predicting no change gives 0.44. That supports a large change's direction, and not its size. The other quantities are unchecked. No measured shift was compared for Ga. Measured with Sr alone, in other stacks: the most negative of five caps of unknown dose (Kirsch et al., Applied Physics Letters, 2008), whose shifts were 0.25 to 0.6 V in size (Sivasubramani et al., VLSI Symposium 2007).", "limits": "There is no silicon channel, gate metal or fixed charge, and the layer was put at the interface by hand. The potentials have no explicit long-range electrostatics. PET-MAD's energies favour large dipoles more than r²SCAN's do, so it probably exaggerates differences between layers. The slab's free faces can set its gap. The melt's height is fixed by an assumed volume for each oxide, which the added thickness mostly repeats.", "note": "This is one small glass. Its step scatters from glass to glass by 0.6 to 1.2 V, depending on the layer, so only the mean of many is a prediction. A state's shares are as the DFT code divides it among the atoms, and another division would give other shares.", "zero_of_the_shifts": "The blank only adds HfO₂ to HfO₂, which should shift nothing, yet its vacuum step lies 0.26 ± 0.05 V from that of the stack with no layer, for an unknown cause. So the zero of these shifts is unsure by about that much, and those from the blank were mostly more negative than the measured ones.", "threshold_shift_of_all_cells_V": {"mean": -0.615, "standard_error": 0.08, "cells": 128, "mean_from_the_stack_with_no_layer": -0.35}, "r2SCAN": {"vacuum_step_hafnia_less_silica_eV": 0.069, "slab_gap_eV": 3.581, "highest_filled_state_shares": {"O": 0.95, "Si": 0.0, "Hf": 0.05, "Ga": 0.0, "Sr": 0.0}, "lowest_empty_state_shares": {"O": 0.57, "Si": 0.04, "Hf": 0.12, "Ga": 0.2, "Sr": 0.07}, "threshold_shift_V": -1.085, "largest_force_left_eV_per_angstrom": 0.325, "dopants": {"Ga": {"effective_coordination_number": 3.98, "oxygen_bond_angstrom": 1.882, "share_of_its_oxygens_on_Si": 0.08, "share_of_its_oxygens_on_Hf": 0.77}, "Sr": {"effective_coordination_number": 5.13, "oxygen_bond_angstrom": 2.563, "share_of_its_oxygens_on_Si": 0.45, "share_of_its_oxygens_on_Hf": 0.45}}, "Si_O_Si_bridges": 44, "oxygens_on_one_Si": 8, "O_O_bonds": 0}, "structure_from_the_learned_potentials": {"cell_angstrom": [10.5, 10.5, 29.0], "elements": "O Si O O O Si Si Si Si O O Si O O O O Si O O O O O O Si O Si O O O O O Si O O O O Si O O Si O O Si O Si Si O O O Si Si Si Si O Si Si O Si O O O Si Si O O O O O O O O O O Hf O O O Hf Hf Hf O O O Hf O O O O Hf Hf Hf Hf O Hf Hf O O O O O Hf Hf O O O Hf Hf Hf O O O O O O O Hf O O O O O O O Hf O O Hf Hf Hf O O Hf O O O O Hf O O O O O O Hf Ga Ga O O Sr Sr Ga O O Ga O Sr O O O O Sr O", "tags": "100111011111110000011000110101110111101010111000010100011101000001110001222211122121211111112122112221212221222211121112211212122111221122112212111111111111111111", "positions_angstrom": [[4.592, 8.964, 12.16], [4.524, 10.298, 5.927], [1.972, 4.996, 6.473], [3.141, 10.389, 9.887], [2.201, 4.832, 10.924], [5.224, 2.311, 11.514], [3.104, 3.962, 7.043], [9.728, 6.139, 12.103], [5.722, 9.611, 11.213], [1.058, 8.724, 10.124], [8.507, 6.954, 12.775], [1.105, 0.076, 13.506], [4.7, 2.481, 13.027], [5.9, 6.83, 12.992], [4.598, 0.019, 7.565], [3.506, 0.895, 5.264], [0.924, 6.164, 6.938], [7.426, 4.479, 6.32], [9.435, 8.549, 8.637], [0.708, 6.18, 12.723], [7.059, 8.7, 11.508], [1.912, 10.171, 6.868], [0.801, 6.593, 8.507], [9.848, 1.529, 6.271], [9.805, 5.261, 15.388], [7.098, 7.112, 11.922], [3.828, 8.836, 5.703], [10.107, 0.208, 12.647], [4.62, 3.964, 6.376], [9.234, 4.585, 12.02], [6.423, 3.351, 11.012], [0.032, 7.672, 9.458], [3.237, 8.404, 8.221], [5.754, 0.748, 11.309], [4.768, 5.285, 10.483], [3.274, 6.678, 12.54], [1.788, 10.062, 10.7], [7.57, 10.186, 7.52], [7.27, 0.142, 15.428], [2.565, 8.672, 6.747], [0.78, 0.861, 10.442], [9.697, 3.078, 6.678], [8.952, 3.129, 12.766], [2.371, 4.286, 13.477], [4.44, 7.658, 13.143], [2.15, 1.126, 6.147], [9.974, 0.565, 7.584], [9.91, 5.659, 6.554], [6.497, 2.114, 6.907], [3.548, 4.322, 10.102], [7.138, 0.727, 6.337], [9.791, 0.76, 11.152], [8.919, 4.444, 7.026], [8.658, 4.427, 8.644], [4.135, 9.626, 8.85], [6.264, 4.718, 10.09], [5.439, 9.21, 9.659], [2.181, 5.516, 12.477], [6.092, 4.233, 8.522], [1.974, 9.862, 12.282], [2.488, 2.455, 7.042], [8.942, 10.105, 8.402], [6.124, 3.7, 6.979], [1.508, 7.546, 6.264], [8.492, 1.073, 5.492], [7.116, 6.008, 10.694], [8.843, 0.126, 9.973], [9.892, 6.681, 10.573], [3.309, 4.565, 8.508], [6.03, 0.002, 5.391], [0.724, 1.404, 5.414], [3.953, 2.785, 10.51], [3.595, 2.763, 21.918], [5.345, 3.88, 22.2], [0.098, 5.29, 21.718], [5.338, 5.251, 23.669], [1.903, 6.809, 19.25], [7.123, 0.22, 19.639], [6.9, 5.354, 19.55], [7.098, 1.297, 23.309], [7.096, 0.04, 21.727], [9.939, 7.27, 17.707], [1.844, 0.001, 23.681], [5.293, 2.818, 18.28], [7.092, 8.014, 21.91], [4.608, 6.906, 17.094], [4.439, 9.822, 17.638], [2.041, 1.345, 13.948], [3.339, 2.901, 14.464], [3.645, 0.259, 19.522], [0.282, 8.001, 19.346], [1.84, 2.964, 18.328], [3.583, 5.291, 21.718], [10.455, 3.43, 15.585], [8.848, 3.879, 22.202], [8.842, 5.253, 23.67], [0.076, 1.856, 18.101], [7.193, 6.827, 18.232], [8.85, 0.001, 23.679], [5.345, 0.002, 23.682], [5.342, 9.132, 22.21], [3.35, 5.58, 19.684], [3.592, 0.039, 21.726], [5.328, 1.345, 19.796], [0.097, 2.764, 21.92], [3.588, 6.542, 23.303], [1.846, 3.881, 22.206], [0.167, 0.436, 19.63], [0.097, 0.041, 21.722], [0.091, 8.015, 21.913], [5.349, 2.444, 23.729], [1.838, 7.694, 23.733], [2.024, 4.039, 20.042], [5.324, 4.028, 19.99], [6.86, 4.186, 17.84], [3.596, 1.294, 23.309], [8.82, 1.377, 19.83], [9.094, 9.218, 20.077], [8.688, 2.641, 16.227], [1.848, 2.443, 23.736], [5.343, 7.691, 23.731], [1.913, 3.119, 16.114], [7.586, 2.904, 13.6], [7.09, 6.544, 23.298], [0.069, 4.23, 17.718], [7.088, 5.29, 21.714], [5.596, 8.015, 18.422], [8.843, 9.132, 22.206], [0.097, 1.292, 23.31], [1.899, 6.387, 16.263], [7.035, 9.547, 17.955], [8.777, 2.89, 18.366], [7.099, 2.765, 21.916], [8.838, 7.694, 23.73], [7.046, 1.648, 18.122], [1.923, 1.399, 19.8], [1.841, 9.132, 22.206], [3.591, 8.014, 21.919], [5.15, 6.606, 19.817], [3.544, 1.797, 18.053], [1.842, 5.252, 23.68], [8.846, 2.444, 23.736], [10.201, 2.861, 13.722], [0.091, 6.546, 23.303], [3.485, 5.55, 16.433], [5.972, 0.204, 16.768], [3.554, 4.423, 17.989], [1.788, 9.347, 20.116], [9.272, 9.357, 16.278], [10.466, 3.847, 9.854], [7.239, 1.976, 15.173], [5.5, 1.996, 16.09], [5.347, 9.331, 20.071], [0.242, 5.908, 16.868], [0.747, 9.687, 14.793], [2.612, 8.745, 16.155], [9.159, 2.243, 11.374], [4.202, 8.056, 14.634], [4.449, 4.478, 15.332], [8.562, 4.17, 19.922], [6.603, 5.664, 15.832], [0.384, 9.619, 18.108]]}, "structure_after_r2SCAN": {"cell_angstrom": [10.5, 10.5, 29.0], "elements": "O Si O O O Si Si Si Si O O Si O O O O Si O O O O O O Si O Si O O O O O Si O O O O Si O O Si O O Si O Si Si O O O Si Si Si Si O Si Si O Si O O O Si Si O O O O O O O O O O Hf O O O Hf Hf Hf O O O Hf O O O O Hf Hf Hf Hf O Hf Hf O O O O O Hf Hf O O O Hf Hf Hf O O O O O O O Hf O O O O O O O Hf O O Hf Hf Hf O O Hf O O O O Hf O O O O O O Hf Ga Ga O O Sr Sr Ga O O Ga O Sr O O O O Sr O", "tags": "100111011111110000011000110101110111101010111000010100011101000001110001222211122121211111112122112221212221222211121112211212122111221122112212111111111111111111", "positions_angstrom": [[4.727, 8.981, 12.325], [4.524, 10.298, 5.927], [1.972, 4.996, 6.473], [3.155, 10.493, 9.799], [2.25, 4.868, 10.854], [5.294, 2.273, 11.399], [3.104, 3.962, 7.043], [9.839, 6.188, 12.076], [5.761, 9.572, 11.226], [1.111, 8.825, 9.998], [8.557, 6.91, 12.768], [1.147, 0.154, 13.389], [4.826, 2.427, 12.913], [5.998, 6.762, 12.908], [4.598, 0.019, 7.565], [3.506, 0.895, 5.264], [0.924, 6.164, 6.938], [7.426, 4.479, 6.32], [9.435, 8.549, 8.637], [0.813, 6.216, 12.686], [7.127, 8.67, 11.44], [1.912, 10.171, 6.868], [0.801, 6.593, 8.507], [9.848, 1.529, 6.271], [9.785, 5.19, 15.039], [7.186, 7.09, 11.846], [3.828, 8.836, 5.703], [10.136, 0.268, 12.528], [4.62, 3.964, 6.376], [9.376, 4.65, 11.826], [6.494, 3.31, 10.918], [0.08, 7.733, 9.433], [3.237, 8.404, 8.221], [5.812, 0.706, 11.197], [4.835, 5.272, 10.482], [3.359, 6.701, 12.45], [1.793, 10.178, 10.588], [7.57, 10.186, 7.52], [7.198, 0.229, 14.932], [2.565, 8.672, 6.747], [0.768, 0.961, 10.319], [9.697, 3.078, 6.678], [9.014, 3.234, 12.582], [2.505, 4.254, 13.327], [4.548, 7.564, 13.163], [2.15, 1.126, 6.147], [9.974, 0.565, 7.584], [9.91, 5.659, 6.554], [6.497, 2.114, 6.907], [3.607, 4.325, 10.086], [7.138, 0.727, 6.337], [9.791, 0.829, 11.061], [8.919, 4.444, 7.026], [8.658, 4.427, 8.644], [4.135, 9.626, 8.85], [6.326, 4.704, 10.065], [5.362, 9.102, 9.713], [2.27, 5.526, 12.417], [6.092, 4.233, 8.522], [2.021, 9.969, 12.154], [2.488, 2.455, 7.042], [8.942, 10.105, 8.402], [6.124, 3.7, 6.979], [1.508, 7.546, 6.264], [8.492, 1.073, 5.492], [7.199, 5.99, 10.629], [8.827, 0.128, 9.949], [9.944, 6.84, 10.6], [3.309, 4.565, 8.508], [6.03, 0.002, 5.391], [0.724, 1.404, 5.414], [4.008, 2.776, 10.434], [3.741, 2.989, 21.425], [5.491, 4.106, 21.706], [0.244, 5.516, 21.224], [5.484, 5.476, 23.175], [1.913, 6.933, 18.941], [7.213, 0.383, 19.159], [7.039, 5.535, 19.032], [7.244, 1.523, 22.815], [7.242, 0.266, 21.234], [9.98, 7.333, 17.342], [1.99, 0.226, 23.187], [5.391, 2.978, 17.866], [7.238, 8.24, 21.416], [4.099, 7.076, 17.317], [4.48, 9.945, 17.175], [2.083, 1.382, 13.898], [3.552, 2.942, 14.397], [3.731, 0.444, 19.091], [0.368, 8.129, 18.951], [1.977, 3.151, 17.971], [3.729, 5.516, 21.224], [10.593, 3.373, 15.326], [8.995, 4.104, 21.709], [8.988, 5.479, 23.176], [0.211, 1.981, 17.563], [7.09, 6.901, 17.483], [8.996, 0.227, 23.186], [5.492, 0.227, 23.189], [5.489, 9.357, 21.716], [3.541, 5.852, 19.152], [3.738, 0.265, 21.232], [5.428, 1.537, 19.362], [0.244, 2.989, 21.426], [3.735, 6.768, 22.81], [1.992, 4.107, 21.712], [0.291, 0.586, 19.111], [0.243, 0.267, 21.228], [0.237, 8.241, 21.419], [5.495, 2.669, 23.235], [1.984, 7.92, 23.239], [2.207, 4.291, 19.582], [5.49, 4.257, 19.495], [7.052, 4.265, 17.378], [3.743, 1.52, 22.815], [8.945, 1.525, 19.346], [9.196, 9.4, 19.582], [8.78, 2.608, 15.843], [1.994, 2.669, 23.243], [5.489, 7.917, 23.237], [2.066, 3.266, 15.835], [7.638, 3.226, 13.433], [7.236, 6.77, 22.805], [0.14, 4.342, 17.34], [7.234, 5.515, 21.22], [5.634, 8.162, 18.001], [8.989, 9.357, 21.712], [0.243, 1.518, 22.816], [1.896, 6.415, 15.769], [7.085, 9.683, 17.471], [8.863, 3.024, 17.96], [7.245, 2.99, 21.422], [8.985, 7.919, 23.236], [7.126, 1.78, 17.668], [2.008, 1.596, 19.379], [1.987, 9.357, 21.713], [3.737, 8.24, 21.425], [5.429, 6.833, 19.496], [3.647, 1.937, 17.627], [1.988, 5.477, 23.186], [8.993, 2.67, 23.242], [10.286, 2.85, 13.452], [0.237, 6.771, 22.809], [3.585, 5.777, 16.009], [5.947, 0.279, 16.309], [3.699, 4.544, 17.546], [1.935, 9.546, 19.604], [9.215, 9.415, 15.974], [10.563, 3.828, 9.752], [7.269, 2.06, 14.85], [5.494, 2.124, 15.688], [5.472, 9.534, 19.586], [0.267, 5.983, 16.447], [0.744, 9.676, 14.582], [2.517, 8.812, 16.012], [9.118, 2.296, 11.221], [4.336, 7.717, 14.726], [4.618, 4.657, 15.007], [8.694, 4.37, 19.458], [7.094, 5.474, 15.228], [0.495, 9.701, 17.631]]}, "run_times": ["melt and quench of 2 cells with the learned potential PET-MAD, 64 runs (162 atoms): 2,303 to 5,479 s each on 4 vCPUs (AMD EPYC, Intel Xeon).", "r²SCAN relaxation, 128 runs (162 atoms): 106 to 926 s each on 16 vCPUs (AMD EPYC, Intel Xeon).", "HSE06 single point, 4 runs (162 atoms): 407 to 569 s each on 16 vCPUs (AMD EPYC)."]}